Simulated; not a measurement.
{"formula": "Ca2LaZn3", "space_group": "Cmmm", "property": "plasma frequency and Fermi velocity", "method": {"name": "r²SCAN", "program": "The DFT code and BoltzTraP2 26.3.1", "known_error": "In our tests on 28 metals, its plasma frequencies missed the measured ones by 13% in the median and were mostly too high, most of all in the magnets Fe and FeSn, at 1.7 and 2.6 times the measured."}, "notes": ["BoltzTraP2 interpolated the bands from 5850 irreducible k-points. The sums over the Fermi surface are at 300 K, without spin–orbit coupling. The plasma frequency is Drude's, unscreened. All electrons are taken to have one mean free path λ, which isn't calculated. Correlations that make electrons heavier are left out."], "structure": {"cell": {"a": 5.243, "b": 15.737, "c": 7.326}, "sites": [["Ca", "2a", 0, 0, 0], ["Ca", "2d", 0, 0, 0.5], ["Ca", "4i", 0, 0.3319, 0], ["La", "4j", 0, 0.3358, 0.5], ["Zn", "4l", 0, 0.5, 0.2517], ["Zn", "8n", 0, 0.1652, 0.2491]], "relaxed_in": "r²SCAN", "starting_structure": "a calculated one from the Alexandria database"}, "values": {"plasma_frequency_eV": 3.28, "rms_fermi_velocity_1e5_m_per_s": 3.86, "resistivity_times_mean_free_path_1e-16_ohm_m2": 19.3, "lowest_plasma_frequency_eV": 2.93, "highest_plasma_frequency_eV": 3.45, "resistivity_times_mean_free_path_along_best_axis_1e-16_ohm_m2": 17.5, "resistivity_times_mean_free_path_along_worst_axis_1e-16_ohm_m2": 23.1}, "ground_state": {"method": "r²SCAN", "program": "dft", "energy_above_hull_meV_per_atom": 27, "magnetic_order": "none"}, "notes_on_the_results": {"notes": ["The plasma frequency is 3.45 eV along b, 3.42 along a and 2.93 along c, with a root mean square of 3.28. On their own k-mesh, these sums have 0.70 states per eV and atom at the Fermi level.", "The resistivity times λ is 17.5 × 10⁻¹⁶ Ω m² along a, 18.2 along b and 23.1 along c, with a harmonic mean of 19.3."]}, "run_times": {"this_property": ["r²SCAN single point with band energies, 13 runs (12 atoms, 144 k-points): from 9 s (bands at 60 k-points) to 87 s (bands at 1,950 k-points) on 16 vCPUs (AMD EPYC), summing to 8.0 min.", "BoltzTraP2, band interpolation and Boltzmann transport, 5 runs (12 atoms, 7 bands): from 2 s (60 irreducible k-points) to 31 s (2,169 irreducible k-points) on 4 vCPUs (AMD EPYC), summing to 45 s.", "BoltzTraP2, band interpolation and Boltzmann transport (12 atoms, 7 bands, 5,850 irreducible k-points): 1.9 min on 32 vCPUs (Intel Xeon).", "Together these used 3.2 vCPU-hours."]}}